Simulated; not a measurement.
{"formula": "NiAl2Cr3S8", "space_group": "R3m", "property": "band gap", "method": {"name": "HSE06, without phonons or spin–orbit coupling", "program": "dft", "known_error": "In our tests on 44 magnetic insulators of 3d metals, HSE06 missed the measured gap, mostly an edge of absorption, by 0.7 eV on average, and was usually too wide."}, "notes": ["Whether the gap is direct is judged in the zone of the magnetic cell, which is twice as large as the crystal's primitive cell and folds its bands.", "HSE06 can open a false gap in a magnetic chalcogenide, pnictide or intermetallic compound of V, Cr, Fe, Co or Ni that is really a metal, or make a real gap far too wide: in one of our tests three times the measured one.", "The remaining notes are on the crystal's structure and ground state.", "r²SCAN's large moments can open a gap in a chalcogenide or pnictide of Fe, Co or Ni that is really a metal, as FeSe is, though a real gap may also be over twice as wide.", "r²SCAN can choose the wrong magnetic order, or give one to a crystal that really has none."], "caution": "The crystal's structure or ground state is in some doubt; see the notes after the results.", "structure": {"cell": {"a": 6.979, "c": 17.259}, "sites": [["Ni", "3a", 0, 0, 0], ["Al", "3a", 0, 0, 0.252], ["Al", "3a", 0, 0, 0.6303], ["Cr", "9b", 0.174, 0.826, 0.458], ["S", "3a", 0, 0, 0.384], ["S", "3a", 0, 0, 0.8713], ["S", "9b", 0.1585, 0.8415, 0.7108], ["S", "9b", 0.1769, 0.8231, 0.2066]], "relaxed_in": "r²SCAN", "starting_structure": "a guess, made by putting other elements into another crystal's structure, and relaxing or resizing it with learned potentials"}, "values": {"band_gap_eV": 1.57, "gap_type": "indirect", "least_direct_gap_eV": 1.77}, "ground_state": {"method": "r²SCAN", "program": "dft", "energy_above_hull_meV_per_atom": 0, "band_gap_eV": 0.59, "magnetic_order": "antiferromagnetic"}, "notes_on_the_results": {"notes": ["The remaining notes are on the crystal's structure and ground state.", "In its magnetic order, a distortion strains the crystal by up to 1.8% and shifts atoms by up to 0.08 Å, which is averaged out in the structure that is given."]}, "run_times": {"this_property": ["HSE06 single point with band energies (28 atoms, 18 k-points, bands at 7 k-points, spin-polarised): 3.1 min on 16 vCPUs (AMD EPYC)."]}}